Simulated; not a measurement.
{"subject": "Diffusion of one Ni adatom on Ir(111)", "series": ["Adatoms on Ir(111), in which the adatom changes", "Ni adatoms on metals' close-packed faces, in which the substrate's metal changes"], "substrate": "The cell has Ir₆₄ and one adatom, in 10.84 × 10.84 Å at 60°, and is 22.1 Å high. It was cut from the fcc crystal (a = 3.834 Å in r²SCAN+rVV10), with close-packed rows along x, and its lowest 32 atoms are held. The clean slab was relaxed in each semilocal method, also from one random shake, which found nothing lower by over 0.02 eV. No other reconstruction was tried, whatever the real face does.", "method": {"r²SCAN+rVV10": "Plane-wave PAW in the DFT code, with a cutoff of 570 eV (the middle of a smooth one), 3 × 3 k-points centred on Γ, Gaussian smearing of 0.15 eV extrapolated to zero, and a dipole correction. Spin is collinear, with a free moment. Each site and saddle is converged to 0.03 eV/Å on DFT's own forces, and each saddle's DFT curvature along its path is negative or nearly zero, unless a doubt says otherwise. Forces had an SCF tolerance of 1e-6 eV an atom, which is looser than the default. Each energy had the default, and the program's search for lower electronic states.", "PBEsol": "Converged in the same way at its own lattice constant (-0.1%), with a cutoff of 420 eV. Its points began at r²SCAN+rVV10's, and it had no search of its own for other sites or paths.", "RPBE": "Converged in the same way at its own lattice constant (+1.4%), with a cutoff of 420 eV. Its points began at r²SCAN+rVV10's, and it had no search of its own for other sites or paths.", "search": "The learned potential PET-OMat-S v1.0.0, corrected to this case's 11 r²SCAN+rVV10 points, proposed the structures. From 6 unlike places it found 2 sites and traced 1 path between sites, and 4 exchanges with one surface atom, of which DFT followed the lowest if it came within about 0.6 eV of the hops. Every energy here is DFT's, but which sites a saddle joins, and the stability of each point in other directions, rest on that corrected potential. An exchange that DFT didn't follow can still end far below the adatom's lowest site.", "left_out": "The energies have no zero-point or thermal part, and no spin–orbit coupling. The cell is neutral, and the surface has no defects but those named."}, "known_errors": ["Against 87 measured barriers on flat faces, mostly of metals, r²SCAN+rVV10's median error is 26% (0.08 eV), more often too high than too low, which misses our mark of 20%. Between cases that share an adatom or a substrate and differ by over 0.1 eV, it has the right order in 169 of 186 pairs, with a mean error of 47% of the mean difference. The measurements have errors too, and those of different laboratories sometimes differ severalfold. On the 67 that all three have, the median errors are 25% in r²SCAN+rVV10, 26% in PBEsol and 19% in RPBE.", "Against 26 measured adsorption energies of metal atoms, nearly all on metals, r²SCAN+rVV10's median error is 26% (0.53 eV; always guessing the measured median gives 15%), and it binds too strongly in 21. That misses our mark of 10%.", "A harder search from other starts, begun on another potential, was made for 24 random cases of this sort. It changed none of 31 barriers by over 0.03 eV, and 2 more had a value in only one of the searches. Rearranged structures are only met by chance, and it met one over 0.1 eV below the usual search's lowest in 1 of those cases. In one its lowest site was 1.6 eV (20%) higher.", "In 15 random cases on flat metals, two more layers with a finer k-mesh and more vacuum changed barriers by a mean of 0.01 eV (2% of their mean size) and at most 0.03 eV, and adsorption energies by a mean of 0.04 eV (1% or less of their mean size) and at most 0.14 eV. In 1 case the larger cell gave no barrier. In one more the two cells' lowest sites were unlike structures, 2.8 eV apart.", "In 11 random cases on flat metals, a wider cell changed barriers by a mean of 0.01 eV (3% of their mean size) and at most 0.07 eV, and adsorption energies by a mean of 0.04 eV (1% of their mean size) and at most 0.11 eV. In one more the two cells' lowest sites were unlike structures, 1.1 eV apart."], "meanings": "An adsorption energy is from the clean slab and the free atom, and is negative where the atom binds. A barrier for hopping is the highest saddle on the lowest route that was found from the adatom's lowest site to a copy of it, less that site's energy. A structure counts as rearranged, and not as a site, if an atom of the slab has left its place, or if the adatom lies over 2 Å below where it would touch the slab from above (by covalent radii).", "energies_eV": {"barrier for hopping, in the easiest direction": {"r²SCAN+rVV10": 0.258, "PBEsol": 0.223, "RPBE": 0.198}, "adsorption energy": {"r²SCAN+rVV10": -4.063, "PBEsol": -4.622, "RPBE": -3.512}}, "agreement_between_methods": ["The barrier for hopping spans 0.060 eV among these 3 methods, or 27% of their mean size.", "The adsorption energy spans 1.110 eV among these 3 methods, or 27% of their mean size.", "They agree on the sign of each energy that more than one of them gives."], "rates_per_second": {"about": "At 25, 100, 250 and 400 °C, for crossing one copy of that saddle from the site that its barrier counts from, by transition-state theory with no tunnelling or recrossing. Every method takes r²SCAN+rVV10's prefactors, which treat the adatom alone, on a held slab, as a quantum harmonic oscillator. The prefactors haven't been checked against measurements, and an error of 0.1 eV in a barrier changes a rate 49-fold at 25 °C and 5.6-fold at 400 °C.", "hopping, in the easiest direction": {"prefactor": "3.0e12, 3.0e12, 3.0e12, 3.0e12 (from vibrations of 3.7, 3.7 and 6.6 THz at the site, and 4.5 and 6.6 THz across the saddle)", "r²SCAN+rVV10": "1.3e8, 9.7e8, 9.7e9, 3.5e10", "PBEsol": "5.0e8, 2.9e9, 2.1e10, 6.3e10", "RPBE": "1.3e9, 6.3e9, 3.7e10, 9.7e10", "fastest_over_slowest": "10, 6.5, 3.8, 2.8"}}, "routes_in_r²SCAN+rVV10": {"barrier for hopping, in the easiest direction": "Routes of this height span the whole plane. On the corrected potential one of them has 2 moves, of 1.6 and 1.6 Å, and advances by (-1.4, -2.3) Å."}, "sites_and_saddles_in_r²SCAN+rVV10": {"lowest site": {"place": "an hcp hollow (above an atom of the second layer)", "nearest_neighbours_A": "3 Ir at 2.43", "height_over_the_clean_slab's_outermost_atom_A": 1.84, "most_displaced_atom_of_the_slab": "Ir, by 0.07 Å", "adatom's_Bader_charge_e": 0.35, "adatom's_Hirshfeld_moment_muB": 1.02, "cell's_moment_muB": 0.85, "change_in_the_work_function_eV": -0.54, "atoms_around_the_adatom_A": "Ni 0.00 0.00 0.00; Ir -1.41 0.81 -1.80; Ir 1.41 0.81 -1.80; Ir 0.00 -1.62 -1.80; Ir -2.72 -1.57 -1.84; Ir 0.00 3.14 -1.84; Ir 2.72 -1.57 -1.84; Ir 0.00 0.00 -4.00"}, "saddle of the hop": {"energy_over_the_lowest_site_eV": 0.258, "place": "a bridge", "nearest_neighbours_A": "2 Ir at 2.36", "height_over_the_clean_slab's_outermost_atom_A": 1.9, "most_displaced_atom_of_the_slab": "Ir, by 0.07 Å", "adatom's_Bader_charge_e": 0.36, "adatom's_Hirshfeld_moment_muB": 0.99, "cell's_moment_muB": 0.9, "change_in_the_work_function_eV": -0.56, "adatom's_rough_share_of_the_motion_along_the_path": 0.96, "atoms_around_the_adatom_A": "Ni 0.00 0.00 0.00; Ir 0.72 1.23 -1.88; Ir -0.70 -1.24 -1.88; Ir 2.02 -1.17 -1.86; Ir -2.03 1.17 -1.86; Ir -0.68 3.54 -1.90; Ir -3.40 -1.18 -1.90; Ir 0.68 -3.54 -1.89; Ir 3.41 1.18 -1.89; Ir -0.68 0.39 -4.07"}, "other site 1": {"energy_over_the_lowest_site_eV": 0.011, "place": "an fcc hollow (above no atom of the second layer)", "nearest_neighbours_A": "3 Ir at 2.44", "height_over_the_clean_slab's_outermost_atom_A": 1.88, "most_displaced_atom_of_the_slab": "Ir, by 0.05 Å", "adatom's_Bader_charge_e": 0.35, "adatom's_Hirshfeld_moment_muB": 0.97, "cell's_moment_muB": 1.14, "change_in_the_work_function_eV": -0.58, "atoms_around_the_adatom_A": "Ni 0.00 0.00 0.00; Ir 0.00 1.60 -1.84; Ir -1.38 -0.80 -1.84; Ir 1.38 -0.80 -1.84; Ir 2.72 1.57 -1.87; Ir -2.72 1.57 -1.87; Ir 0.00 -3.14 -1.87"}}, "clean_surface": {"work_function_eV": {"r²SCAN+rVV10": 5.57, "PBEsol": 5.57, "RPBE": 5.31}, "top_layer's_d_band_centre_from_the_Fermi_level_eV": {"r²SCAN+rVV10": {"Ir": -2.32}}}, "free_atom": {"moment_muB": {"r²SCAN+rVV10": 2.0, "PBEsol": 2.0, "RPBE": 2.0}}, "notes_on_the_results": {"doubts": ["The methods give the adatom unlike spins at its lowest site, with 1.0 μB in r²SCAN+rVV10, 0.0 μB in PBEsol and 0.0 μB in RPBE."]}, "run_times": ["r²SCAN+rVV10 relaxation of a bulk metal in the DFT code (1 atoms): 12 s on 8 vCPUs (AMD EPYC).", "r²SCAN+rVV10 relaxation of a clean slab (64 atoms): 551 s on 16 vCPUs (AMD EPYC).", "search for sites and paths on the learned potential PET-OMat-S v1.0.0 (65 atoms): 99 s on 8 vCPUs (Intel Xeon).", "r²SCAN+rVV10 single points that steer the search in the DFT code, 2 runs (65 atoms): 400 to 486 s each on 16 vCPUs (AMD EPYC 9755, Intel Xeon 6975P-C).", "search for sites and paths on the learned potential PET-OMat-S v1.0.0, corrected to the DFT points so far, 2 runs (65 atoms): 82 to 240 s each on 8 vCPUs (AMD EPYC).", "r²SCAN+rVV10 points that settle a minimum, and its search for lower states, in the DFT code, 2 runs (65 atoms): 1,086 to 1,174 s each on 16 vCPUs (Intel Xeon).", "r²SCAN+rVV10 points that settle a saddle, and its search for lower states, in the DFT code (65 atoms): 1,530 s on 16 vCPUs (Intel Xeon 6975P-C).", "r²SCAN+rVV10 single point of a clean slab, with the search for lower states, in the DFT code (64 atoms): 474 s on 16 vCPUs (AMD EPYC).", "r²SCAN+rVV10 states of a free atom in the DFT code (1 atoms): 123 s on 8 vCPUs (AMD EPYC).", "r²SCAN+rVV10 single points for the adatom's vibrations in the DFT code, 2 runs (65 atoms): 1,950 to 2,076 s each on 16 vCPUs (Intel Xeon).", "PBEsol relaxation of a bulk metal in the DFT code (1 atoms): 8 s on 8 vCPUs (AMD EPYC).", "PBEsol relaxation of a clean slab, 2 runs (64 atoms): 17 to 185 s each on 16 vCPUs (AMD EPYC).", "PBEsol single point of a clean slab, with the search for lower states, in the DFT code (64 atoms): 175 s on 16 vCPUs (AMD EPYC).", "PBEsol states of a free atom in the DFT code (1 atoms): 58 s on 8 vCPUs (AMD EPYC).", "PBEsol points that settle a minimum, and its search for lower states, in the DFT code, 2 runs (65 atoms): 955 to 1,707 s each on 16 vCPUs (Intel Xeon).", "PBEsol points that settle a saddle, and its search for lower states, in the DFT code (65 atoms): 932 s on 16 vCPUs (Intel Xeon Platinum 8259CL).", "RPBE relaxation of a bulk metal in the DFT code (1 atoms): 9 s on 8 vCPUs (AMD EPYC).", "RPBE relaxation of a clean slab, 2 runs (64 atoms): 16 to 190 s each on 16 vCPUs (AMD EPYC).", "RPBE single point of a clean slab, with the search for lower states, in the DFT code (64 atoms): 210 s on 16 vCPUs (AMD EPYC).", "RPBE states of a free atom in the DFT code (1 atoms): 18 s on 8 vCPUs (AMD EPYC).", "RPBE points that settle a minimum, and its search for lower states, in the DFT code, 2 runs (65 atoms): 488 to 852 s each on 16 vCPUs (Intel Xeon).", "RPBE points that settle a saddle, and its search for lower states, in the DFT code (65 atoms): 523 s on 16 vCPUs (AMD EPYC)."]}